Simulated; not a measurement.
{"material": "Cr₃Ga on AlN(0001)", "family": "contacts to nitride semiconductors", "design": {"semiconductor": "AlN", "face": "(0001)", "contact": "Cr3Ga"}, "name": "Cr₃Ga on AlN(0001)", "semiconductor": "AlN", "semiconductor_face": "(0001)", "contact": "Cr3Ga", "contact_structure": "relaxed from COD 1524415", "contact_space_group": "Pm-3n", "spin": "none, so any magnetic order is left out", "terminating_element": null, "segregated_element": null, "method": "Periodic cells of alternating semiconductor and contact, each with two interfaces and its own orientation of the contact, which takes the strain. The learned potential PET-MAD chose each cell's endings and arrangement. Our DFT code then relaxed all but the semiconductor's middle in r²SCAN (PAW, 480 eV). A barrier joins r²SCAN's Fermi level to the bulk's HSE06 band edges through the electrostatic potential in that middle, with spin–orbit coupling in the valence edge. It is the named face's, and the interface energy is the mean of that face's and the opposite one's. The interface energy is against the bulk semiconductor and the strained contact, whose strain energy is the learned potential's, at the chemical potentials given, which are in the middle of any range that is left free, and against the pure element for any added atoms. That with no reservoir has each cell at the potentials that favour it least, of those that the two crystals allow. A relaxation has settled once its forces are under 0.12 eV/Å and the next step promises under 0.03 eV, or once they are under 0.35 eV/Å and two steps have gained under 0.03 eV.", "check_against_measurements": {"summary": "This method failed its comparison with measurements on such contacts. Against published electron barriers of 13 contacts on GaN and AlN, it was 1.16 eV off (root mean square), though studies of n-type and p-type layers differ by more than that among themselves. Within one study, the difference between two contacts was 1.00 eV off, which is worse than the 0.42 eV of predicting none. AlGaN₂, BN, most compounds and interface energies are unchecked. That comparison came before the search was made to favour stoichiometric faces, and a rerun of most of its cases was still worse than predicting none. The calculated gaps of GaN and AlN are 3.15 and 5.61 eV, against a measured 3.43 (Liu et al., MRS Proceedings) and 6.02 (Physical Review B 82, 075208, 2010). So these values are this method's, and aren't known to be a real contact's.", "properties": {}}, "notes": ["with one cell, the barrier is that of the arrangement found, and another search could give a different one", "on this polar face the barrier is rough, as the potential's slope in the semiconductor's middle is followed in a straight line to the face", "every interface is clean and at 0 K; the search lets the outer 3 to 4 Å of each crystal mix, which for a reactive metal can take up most or all of the contact, as that may be only 11 Å thick", "the search is short and can miss the lowest arrangement, and the barriers have no image lowering or band bending", "the k-mesh is shifted to leave out the zone's centre, so states at a band's very edge aren't sampled; a negative barrier means that the Fermi level lies in the band, and its size is rough", "VASP supplied the band edges' small steps from the k-mesh to the true extrema, and the spin–orbit shift", "in choosing the cells, any more or less N than a stoichiometric face has was priced at whichever end of the semiconductor's range of chemical potentials favours it least", "the search could add or remove outer atoms, so the element that meets the contact needn't be the one that usually ends this face"], "electron_barrier_eV": 2.33, "hole_barrier_eV": 3.28, "hse06_band_gap_eV": 5.61, "interface_energy_J_per_m2": 2.66, "interface_energy_with_no_reservoir_J_per_m2": 2.72, "values_are": "means over the cells", "cells_without_a_result": 0, "barrier_standard_error_eV": 0.27, "barrier_standard_error_is": "from the 0.27 eV by which such a contact's cells usually scatter", "chemical_potentials_against_the_elements_eV": {"Al": -1.63, "N": -1.63, "Cr": -0.03, "Ga": -0.1}, "cells": [{"contact_face": "(111)", "contact_strains_percent": [-3.5, -3.5], "area_angstrom2": 33.4, "formula": "Al36Cr29Ga12N36", "electron_barrier_eV": 2.33, "hole_barrier_eV": 3.28, "interface_energy_J_per_m2": 2.66, "rough_electron_barrier_at_the_opposite_face_eV": 2.91, "k_mesh": [6, 6, 1], "largest_force_eV_per_angstrom": 0.046, "relaxation_settled": true, "thickest_mixed_layer_angstrom": 0.0, "contact_atoms": 41, "contact_atoms_over_3.6_angstrom_from_the_semiconductors": 31, "structure_from_the_learned_potential": {"lattice_angstrom": [[6.212, 0.0, 0.0], [-3.106, 5.38, 0.0], [-1.6, 0.284, 37.574]], "species": ["Ga", "Cr", "Cr", "Cr", "Ga", "Cr", "Cr", "Cr", "Ga", "N", "N", "N", "N", "Al", "Al", "Al", "Al", "N", "N", "N", "N", "Al", "Al", "Al", "Al", "N", "N", "N", "N", "Al", "Al", "Al", "Al", "N", "N", "N", "N", "Al", "Al", "Al", "Al", "N", "N", "N", "N", "Al", "Al", "Al", "Al", "N", "N", "N", "N", "Al", "Al", "Al", "Al", "N", "N", "N", "N", "Al", "Al", "Al", "Al", "N", "N", "N", "N", "Al", "Al", "Al", "Al", "N", "N", "N", "N", "Al", "Al", "Al", "Al", "Ga", "Ga", "Cr", "Cr", "Ga", "Cr", "Cr", "Cr", "Ga", "Cr", "Cr", "Cr", "Ga", "Cr", "Cr", "Cr", "Ga", "Cr", "Cr", "Cr", "Ga", "Cr", "Cr", "Cr", "Ga", "Cr", "Cr", "Cr", "Ga", "Cr", "Cr", "Cr"], "cartesian_positions_angstrom": [[4.657, 0.891, -14.465], [0.831, 4.038, -13.815], [0.739, 1.384, -13.818], [3.086, 2.631, -13.815], [-1.554, 4.482, -13.16], [4.873, 2.204, -12.208], [5.681, 0.055, -12.202], [3.428, 0.42, -12.202], [1.551, 2.686, -11.922], [-1.519, 2.663, -10.306], [3.069, 5.36, -10.304], [3.112, 0.037, -10.302], [1.554, 2.686, -10.058], [-1.553, 4.48, -9.77], [-0.01, 1.755, -9.628], [1.528, 4.505, -9.627], [3.142, 1.799, -9.627], [-1.553, 4.481, -7.837], [-0.008, 1.779, -7.758], [3.121, 1.792, -7.758], [1.545, 4.494, -7.757], [1.552, 2.688, -7.177], [3.111, 5.369, -7.166], [-1.548, 2.698, -7.166], [3.094, -0.002, -7.166], [0.004, -0.006, -5.278], [-1.551, 2.694, -5.278], [3.1, -0.002, -5.278], [1.553, 2.688, -5.284], [1.551, 4.481, -4.678], [3.105, 1.794, -4.678], [-1.553, 4.482, -4.667], [0.001, 1.792, -4.678], [1.553, 4.483, -2.781], [3.106, 1.793, -2.781], [-1.553, 4.483, -2.781], [0.0, 1.793, -2.781], [0.0, 0.0, -2.193], [-1.553, 2.69, -2.193], [3.106, 0.0, -2.193], [1.553, 2.69, -2.193], [0.0, 0.0, -0.294], [-1.553, 2.69, -0.294], [3.106, 0.0, -0.294], [1.553, 2.69, -0.294], [1.553, 4.483, 0.294], [3.106, 1.793, 0.294], [-1.553, 4.483, 0.294], [0.0, 1.793, 0.294], [1.553, 4.483, 2.193], [3.106, 1.793, 2.193], [-1.553, 4.483, 2.193], [0.0, 1.793, 2.193], [0.0, 0.0, 2.781], [-1.553, 2.69, 2.781], [3.106, 0.0, 2.781], [1.553, 2.69, 2.781], [0.0, 0.0, 4.699], [-1.556, 2.691, 4.686], [3.107, 0.0, 4.689], [1.555, 2.688, 4.689], [1.549, 4.48, 5.26], [3.108, 1.792, 5.263], [-1.547, 4.481, 5.261], [-0.003, 1.801, 5.255], [-0.007, 1.811, 7.168], [1.548, 4.475, 7.18], [-1.542, 4.482, 7.18], [3.11, 1.789, 7.184], [0.002, 0.011, 7.682], [1.555, 2.678, 7.738], [3.111, 0.002, 7.756], [4.651, 2.693, 7.76], [0.001, 0.033, 9.571], [1.55, 2.662, 9.686], [0.027, 5.371, 9.717], [4.64, 2.702, 9.714], [1.601, 4.461, 10.189], [-0.014, 1.787, 10.216], [-1.569, 4.522, 10.246], [3.094, 1.78, 10.397], [3.144, 4.6, 12.359], [4.575, 1.317, 12.848], [2.32, 0.091, 12.918], [2.235, 2.322, 13.002], [-0.062, 3.072, 13.447], [0.752, 0.658, 14.361], [1.534, 4.734, 14.417], [3.774, 3.392, 14.419], [3.072, 1.153, 15.072], [1.449, 2.981, 15.642], [-0.818, 4.277, 15.656], [-0.798, 1.663, 15.689], [3.053, 4.762, 16.405], [0.712, 5.222, 17.05], [3.83, 2.497, 17.042], [1.518, 1.168, 17.057], [-0.049, 2.971, 17.725], [-1.622, 4.77, 18.392], [2.288, 3.43, 18.4], [5.39, 0.71, 18.396], [3.057, 1.177, 19.067], [0.721, 1.637, 19.747], [0.717, 4.302, 19.747], [-1.589, 2.964, 19.752], [3.056, 4.762, 20.429], [4.586, 1.18, 21.087], [-0.812, 5.228, 21.088], [2.289, 2.498, 21.089], [-0.048, 2.97, 21.747], [3.852, 3.433, 22.453], [0.703, 0.736, 22.453], [1.508, 4.736, 22.456]]}, "structure_relaxed_in_r2scan": {"lattice_angstrom": [[6.212, 0.0, 0.0], [-3.106, 5.38, 0.0], [-1.59, 0.305, 37.6]], "species": ["Ga", "Cr", "Cr", "Cr", "Ga", "Cr", "Cr", "Cr", "Ga", "N", "N", "N", "N", "Al", "Al", "Al", "Al", "N", "N", "N", "N", "Al", "Al", "Al", "Al", "N", "N", "N", "N", "Al", "Al", "Al", "Al", "N", "N", "N", "N", "Al", "Al", "Al", "Al", "N", "N", "N", "N", "Al", "Al", "Al", "Al", "N", "N", "N", "N", "Al", "Al", "Al", "Al", "N", "N", "N", "N", "Al", "Al", "Al", "Al", "N", "N", "N", "N", "Al", "Al", "Al", "Al", "N", "N", "N", "N", "Al", "Al", "Al", "Al", "Ga", "Ga", "Cr", "Cr", "Ga", "Cr", "Cr", "Cr", "Ga", "Cr", "Cr", "Cr", "Ga", "Cr", "Cr", "Cr", "Ga", "Cr", "Cr", "Cr", "Ga", "Cr", "Cr", "Cr", "Ga", "Cr", "Cr", "Cr", "Ga", "Cr", "Cr", "Cr"], "cartesian_positions_angstrom": [[4.658, 0.899, -14.462], [0.849, 4.058, -13.835], [0.708, 1.409, -13.831], [3.095, 2.618, -13.827], [-1.549, 4.498, -13.142], [4.852, 2.199, -12.197], [5.666, 0.059, -12.194], [3.465, 0.426, -12.187], [1.555, 2.692, -11.931], [-1.512, 2.666, -10.283], [3.061, 5.354, -10.284], [3.111, 0.052, -10.28], [1.552, 2.689, -10.049], [-1.551, 4.485, -9.777], [-0.006, 1.752, -9.63], [1.521, 4.506, -9.626], [3.144, 1.812, -9.626], [-1.553, 4.484, -7.817], [-0.006, 1.779, -7.737], [3.12, 1.796, -7.735], [1.544, 4.494, -7.735], [1.552, 2.689, -7.178], [3.111, 5.368, -7.168], [-1.546, 2.7, -7.169], [3.094, 0.001, -7.168], [0.004, -0.005, -5.267], [-1.55, 2.696, -5.267], [3.1, -0.001, -5.267], [1.553, 2.69, -5.271], [1.551, 4.482, -4.686], [3.106, 1.795, -4.686], [-1.553, 4.483, -4.674], [0.002, 1.792, -4.686], [1.553, 4.483, -2.781], [3.106, 1.793, -2.781], [-1.553, 4.483, -2.781], [0.0, 1.793, -2.781], [0.0, 0.0, -2.193], [-1.553, 2.69, -2.193], [3.106, 0.0, -2.193], [1.553, 2.69, -2.193], [0.0, 0.0, -0.294], [-1.553, 2.69, -0.294], [3.106, 0.0, -0.294], [1.553, 2.69, -0.294], [1.553, 4.483, 0.294], [3.106, 1.793, 0.294], [-1.553, 4.483, 0.294], [0.0, 1.793, 0.294], [1.553, 4.483, 2.193], [3.106, 1.793, 2.193], [-1.553, 4.483, 2.193], [0.0, 1.793, 2.193], [0.0, 0.0, 2.781], [-1.553, 2.69, 2.781], [3.106, 0.0, 2.781], [1.553, 2.69, 2.781], [0.001, -0.005, 4.69], [-1.557, 2.686, 4.679], [3.107, -0.005, 4.682], [1.554, 2.682, 4.683], [1.55, 4.474, 5.266], [3.108, 1.786, 5.273], [-1.547, 4.475, 5.271], [-0.006, 1.794, 5.264], [-0.016, 1.797, 7.162], [1.553, 4.464, 7.168], [-1.542, 4.471, 7.178], [3.108, 1.78, 7.18], [0.002, -0.002, 7.707], [1.548, 2.666, 7.75], [3.117, -0.01, 7.777], [4.647, 2.683, 7.794], [0.011, 0.016, 9.582], [1.53, 2.65, 9.655], [0.047, 5.358, 9.696], [4.636, 2.694, 9.726], [1.61, 4.438, 10.205], [-0.018, 1.772, 10.242], [-1.547, 4.52, 10.28], [3.07, 1.769, 10.406], [3.103, 4.646, 12.338], [4.578, 1.351, 12.832], [2.309, 0.095, 12.922], [2.218, 2.387, 12.984], [-0.081, 3.091, 13.512], [0.766, 0.67, 14.315], [1.518, 4.762, 14.419], [3.754, 3.421, 14.364], [3.065, 1.188, 15.06], [1.446, 3.012, 15.635], [-0.8, 4.312, 15.68], [-0.801, 1.695, 15.693], [3.064, 4.788, 16.379], [0.726, 5.254, 17.051], [3.836, 2.524, 17.035], [1.533, 1.191, 17.063], [-0.038, 3.001, 17.734], [-1.622, 4.802, 18.4], [2.308, 3.472, 18.414], [5.406, 0.73, 18.409], [3.07, 1.205, 19.074], [0.728, 1.66, 19.758], [0.739, 4.326, 19.758], [-1.577, 3.0, 19.766], [3.069, 4.793, 20.477], [4.594, 1.221, 21.1], [-0.791, 5.259, 21.102], [2.293, 2.521, 21.1], [-0.036, 2.998, 21.766], [3.86, 3.451, 22.496], [0.73, 0.769, 22.494], [1.512, 4.774, 22.497]]}}], "notes_on_the_results": {"notes": ["the search could add or remove atoms at the chemical potentials given, as if from a reservoir, and the interface energy includes what that gained; had the two crystals been their only source, with pure elements left over, the same cells would give 2.72 J/m², or less if those elements reacted in turn"]}, "run_times": ["structure search with the learned potential PET-MAD (113 atoms): 713 s on 16 vCPUs (AMD EPYC).", "r²SCAN relaxation in our DFT code (113 atoms): 258 s on 16 vCPUs (AMD EPYC).", "r²SCAN single point in our DFT code (113 atoms): 1,020 s on 16 vCPUs (Intel Xeon)."]}